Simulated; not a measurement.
{"formula": "Ca5Ni15B4", "space_group": "P6_3/mmc", "property": "orbital make-up of the electronic states", "method": {"name": "r²SCAN, with Löwdin's projections of the states", "program": "our DFT code", "known_error": "In our tests on 61 crystals, our DFT code and VASP agreed within 0.05 eV on a centre and 1 point on a share nine times in ten, but another choice of orbitals often changes a share by 10 to 60% of itself, and typically moves a centre by 0.1 eV, or by 0.3 for an early metal's d and 0.7 for a metal's p."}, "notes": ["Our DFT code projects the states on free atoms' orbitals, made orthogonal by Löwdin's method, and our own script averages over energy, so counts and shares are approximate.", "A shell's centre is the mean energy of the middle 80% of its filled states, over all its element's atoms, and its marks are the means around their 10% and 90% points. Its count includes its share of the bonds, so a formally empty shell has one too.", "Energies are from the Fermi level, and states are counted down to −12 eV, or −17 for B 2p. A shell may have gaps between its marks, so its centre is a mean and needn't be a level. Weight in a distant band can pull a mark far out, and the centre too.", "Densities of states are of both spins, and are converged to about 5%, except beside narrow peaks and in dips. Those at the Fermi level are averaged over about 0.1 eV, so beside a steep edge they take in its tail.", "The rest of the states lies in shells that aren't named, such as most elements' outer s, or in no orbital, as between the atoms. Most metals' empty p shells aren't projected on, so their neighbours' counts and shares take in part of that weight.", "The empty d shell of Ca is projected on for the shares, and not for the counts.", "The d shell of Ca is wide enough to take in part of the neighbours' states, so its weight at the Fermi level can be too high."], "values": {"filled_shells": {"Ni 3d": {"electrons_per_atom": 8.9, "centre_eV": -1.92, "lower_mark_eV": -3.6, "upper_mark_eV": -0.6}, "B 2p": {"electrons_per_atom": 2.8, "centre_eV": -4.32, "lower_mark_eV": -6.3, "upper_mark_eV": -1.4}}, "states_at_the_fermi_level_per_eV_per_atom": 0.38, "mean_states_per_eV_per_atom_in_ranges_from_the_fermi_level": {"−1.5 to 0 eV": 1.54, "−0.3 to 0 eV": 0.66, "0 to 0.3 eV": 0.36, "0 to 1.5 eV": 0.4}, "shares_at_the_fermi_level_percent": {"Ni 3d": 62, "B 2p": 9, "Ca 3d": 9, "the rest": 19}, "states_at_the_fermi_level_per_eV_per_atom_of_its_element": {"Ca 3d": 0.17, "Ni 3d": 0.38, "B 2p": 0.21}}, "structure": {"cell": {"a": 5.05, "c": 27.585}, "sites": [["Ca", "2c", "1/3", "2/3", 0.25], ["Ca", "4f", "1/3", "2/3", 0.0185], ["Ca", "4f", "1/3", "2/3", 0.1313], ["Ni", "2a", 0, 0, 0], ["Ni", "2b", 0, 0, 0.25], ["Ni", "2d", "1/3", "2/3", 0.75], ["Ni", "12k", 0.1639, 0.3278, 0.578], ["Ni", "12k", 0.1673, 0.3346, 0.6777], ["B", "4e", 0, 0, 0.1284], ["B", "4f", "1/3", "2/3", 0.6267]], "relaxed_in": "r²SCAN", "starting_structure": "a measured one from the Crystallography Open Database"}, "ground_state": {"method": "r²SCAN", "program": "our DFT code", "energy_above_hull_meV_per_atom": 0, "magnetic_order": "none"}, "notes_on_the_results": {"notes": ["Within 1.5 eV of the Fermi level the density of states, per eV and atom and averaged over about 0.1 eV, is highest (2.49) at −1.25 eV. It stays above half of that from −2.98 to −0.73 eV, which reaches beyond those 1.5 eV. Within 1.5 eV of the Fermi level it is lowest (0.31) at +0.30 eV."]}, "run_times": {"this_property": ["Our DFT code, r²SCAN single point with density of states, 2 runs (48 atoms, 192 k-points, 675-point k-mesh for the density of states): 3.4 to 3.5 min each on 16 vCPUs (AMD EPYC).", "Of these, the runs added for the analysis of the shells (methods run: r²SCAN) used 54 vCPU-minutes.", "Of these, the runs added for the analysis of the Fermi level (methods run: r²SCAN) used 56 vCPU-minutes.", "A calculation may also rest on runs that weren't added for it."]}}